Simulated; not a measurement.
{"material": "amorphous SiO₂/largely crystalline HfO₂ with an oxide layer of 50% Ag and 50% Tl", "family": "dipole layers between amorphous silica and largely crystalline hafnia", "design": {"dopant": "Ag", "codopant": "Tl", "share": 50}, "added_cations_1e14_per_cm2": {"Ag": 3.63, "Tl": 3.63}, "method": "Learned potentials made this structure. NEP89 quenched the two films, and PET-MAD relaxed them, and then, with every mass set to 25 u, melted the middle of the stack at 5000 K, held it at 3200 K for 4.5 ps, cooled it to 1400 K in 9 ps and then to 100 K, and relaxed it. r²SCAN at 500 eV (PAW, Γ point, dipole correction) then relaxed it for up to 12 steps, towards 0.12 eV/Å. Atoms tagged 0 stayed where the potentials put them, and those tagged 2 moved as one body. The undoped stacks' and crystalline oxides' values were calculated beforehand in the DFT code, with the same PAW files. A threshold shift is the vacuum step of a blank, which is the same stack with a layer of HfO₂, less this stack's.", "check_against_measurements": "This method missed its check: for six elements, differences between mean shifts were 0.32 V off, where 0.25 was allowed and predicting no change gives 0.44. That supports a large change's direction, and not its size. The other quantities are unchecked. No measured shift was compared for Ag. No measured shift was compared for Tl.", "limits": "There is no silicon channel, gate metal or fixed charge, and the layer was put at the interface by hand. The potentials have no explicit long-range electrostatics. PET-MAD's energies favour large dipoles more than r²SCAN's do, so it probably exaggerates differences between layers. The slab's free faces can set its gap. The melt's height is fixed by an assumed volume for each oxide, which the added thickness mostly repeats.", "note": "This is one small glass. Its step scatters from glass to glass by 0.6 to 1.2 V, depending on the layer, so only the mean of many is a prediction. A state's shares are as the DFT code divides it among the atoms, and another division would give other shares.", "zero_of_the_shifts": "The blank only adds HfO₂ to HfO₂, which should shift nothing, yet its vacuum step lies 0.26 ± 0.05 V from that of the stack with no layer, for an unknown cause. So the zero of these shifts is unsure by about that much, and those from the blank were mostly more negative than the measured ones.", "threshold_shift_of_all_cells_V": {"mean": -0.949, "standard_error": 0.081, "cells": 123, "mean_from_the_stack_with_no_layer": -0.672}, "r2SCAN": {"vacuum_step_hafnia_less_silica_eV": -1.225, "slab_gap_eV": 2.946, "highest_filled_state_shares": {"Si": 0.01, "O": 0.42, "Hf": 0.03, "Ag": 0.47, "Tl": 0.08}, "lowest_empty_state_shares": {"Si": 0.02, "O": 0.39, "Hf": 0.04, "Ag": 0.43, "Tl": 0.11}, "threshold_shift_V": -0.797, "largest_force_left_eV_per_angstrom": 0.237, "dopants": {"Ag": {"effective_coordination_number": 2.52, "oxygen_bond_angstrom": 2.258, "share_of_its_oxygens_on_Si": 0.38, "share_of_its_oxygens_on_Hf": 0.75}, "Tl": {"effective_coordination_number": 3.47, "oxygen_bond_angstrom": 2.636, "share_of_its_oxygens_on_Si": 0.53, "share_of_its_oxygens_on_Hf": 0.65}}, "Si_O_Si_bridges": 44, "oxygens_on_one_Si": 8, "O_O_bonds": 0}, "structure_from_the_learned_potentials": {"cell_angstrom": [10.5, 10.5, 29.0], "elements": "Si O Si O Si O Si Si O O O Si O Si O O O Si O O O O Si O Si O O O O Si O O O O O O Si Si Si Si Si O O O O O Si O O O O O O O O O Si O O O Si Si O O O Si O Si O O Si Si O O Hf Hf O O Hf O Hf O O O O Hf Hf O Hf O Hf O O Hf O O O O O Hf O Hf O O O O Hf O O O O Hf O O Hf O O Hf Hf O O Hf O Hf Hf O Hf O O O Hf O O O Hf O O O O O O Hf Hf O Ag O O Tl O Ag Ag Ag O Tl Tl Tl", "tags": "010100001111110111111101100110010010111010000111100000100001010011010010121221122121122112221112211121211111221211112211122212121221221222121222111111111111", "positions_angstrom": [[3.743, 9.258, 7.372], [7.035, 5.432, 10.691], [0.996, 9.025, 6.531], [4.975, 2.962, 13.8], [5.669, 6.847, 7.539], [3.729, 0.395, 7.586], [1.188, 6.043, 6.212], [9.689, 3.949, 5.98], [8.205, 9.663, 12.918], [2.245, 8.358, 12.752], [10.323, 3.66, 12.436], [8.721, 1.106, 9.427], [1.462, 7.493, 10.285], [10.325, 5.114, 11.75], [6.398, 7.084, 8.964], [6.433, 6.349, 13.146], [5.757, 2.402, 11.222], [8.816, 9.106, 11.489], [0.089, 4.793, 10.161], [8.917, 0.856, 15.148], [7.27, 3.863, 12.821], [3.611, 3.874, 10.81], [3.985, 4.706, 6.333], [9.732, 1.201, 12.754], [6.173, 2.641, 12.79], [5.349, 4.508, 5.407], [6.988, 3.467, 7.241], [8.874, 10.25, 10.321], [1.01, 1.952, 10.896], [10.188, 5.199, 8.646], [9.614, 4.097, 7.607], [1.857, 9.06, 18.317], [8.946, 6.193, 8.93], [3.477, 3.138, 6.571], [0.975, 6.093, 12.322], [4.702, 2.614, 8.653], [7.369, 5.379, 12.297], [8.455, 0.662, 13.58], [4.419, 2.592, 10.286], [4.295, 1.884, 7.269], [10.117, 2.274, 11.623], [2.595, 9.152, 6.223], [4.532, 5.652, 7.583], [8.241, 4.316, 5.275], [0.747, 9.041, 8.142], [3.539, 1.24, 10.515], [1.123, 7.67, 11.888], [7.927, 7.929, 10.813], [10.231, 8.489, 11.927], [8.18, 1.117, 6.236], [0.695, 7.567, 5.864], [9.844, 1.242, 8.246], [0.072, 10.287, 6.043], [0.232, 5.026, 5.394], [1.625, 10.025, 10.402], [2.716, 5.594, 5.808], [6.854, 4.629, 6.089], [5.634, 1.477, 6.456], [7.288, 1.22, 8.647], [8.954, 2.324, 10.483], [9.772, 1.103, 6.595], [8.476, 1.257, 16.693], [5.046, 8.304, 7.036], [3.22, 8.6, 8.766], [8.955, 5.807, 12.259], [7.677, 6.655, 9.831], [6.85, 6.189, 6.599], [1.742, 8.806, 9.39], [0.929, 5.877, 7.823], [10.278, 2.436, 5.796], [2.147, 0.828, 11.195], [7.044, 1.832, 7.151], [4.144, 4.558, 20.019], [3.11, 2.948, 21.712], [5.702, 1.026, 18.336], [1.861, 6.44, 23.299], [5.964, 4.694, 23.723], [3.117, 8.096, 15.327], [3.138, 10.0, 19.568], [0.715, 4.691, 23.725], [1.862, 2.942, 23.299], [4.347, 1.131, 20.077], [8.359, 2.942, 21.713], [6.825, 9.607, 18.744], [9.739, 4.676, 20.041], [9.773, 8.19, 22.195], [7.111, 2.943, 23.299], [4.424, 9.963, 17.965], [3.14, 2.814, 19.369], [0.717, 8.191, 23.719], [4.524, 8.194, 22.194], [5.638, 9.944, 21.909], [7.228, 4.39, 19.454], [8.038, 6.194, 19.606], [3.936, 7.004, 17.649], [0.716, 1.193, 23.722], [8.358, 6.445, 21.712], [9.679, 1.2, 20.118], [9.202, 8.214, 20.001], [5.649, 8.209, 17.871], [3.158, 4.696, 23.671], [0.479, 5.261, 18.363], [0.387, 6.439, 21.909], [9.111, 6.095, 17.929], [9.37, 0.158, 17.602], [4.204, 8.273, 20.089], [8.545, 10.066, 19.607], [2.214, 0.49, 15.75], [0.389, 2.943, 21.909], [3.108, 9.942, 21.711], [0.521, 8.838, 16.206], [9.774, 4.69, 22.196], [1.59, 3.671, 18.571], [6.225, 6.848, 19.146], [1.008, 0.028, 17.225], [1.742, 6.549, 19.096], [8.408, 1.196, 23.67], [1.86, 9.941, 23.296], [2.822, 9.743, 14.147], [1.991, 1.031, 18.846], [6.873, 1.099, 16.709], [9.774, 1.193, 22.195], [5.966, 1.192, 23.724], [7.11, 6.443, 23.298], [8.532, 2.941, 19.529], [3.158, 8.193, 23.669], [3.651, 6.407, 19.556], [3.158, 1.194, 23.664], [6.832, 7.762, 16.374], [8.405, 4.694, 23.667], [4.524, 4.694, 22.196], [8.892, 2.675, 17.418], [8.409, 8.193, 23.671], [8.358, 9.944, 21.714], [2.01, 7.551, 16.817], [5.638, 2.943, 21.91], [3.109, 6.443, 21.712], [5.967, 8.195, 23.722], [7.192, 1.445, 19.571], [0.385, 9.942, 21.909], [4.67, 9.984, 13.687], [4.526, 1.193, 22.193], [7.112, 9.943, 23.3], [5.637, 6.445, 21.908], [6.027, 9.14, 15.016], [7.064, 1.398, 13.336], [1.062, 5.853, 16.553], [4.1, 6.107, 10.776], [2.241, 0.676, 12.779], [8.95, 8.205, 16.302], [4.111, 1.964, 15.61], [5.265, 8.151, 12.56], [4.413, 2.518, 17.864], [4.787, 5.757, 14.923], [2.646, 3.454, 13.245], [8.1, 5.136, 15.942]]}, "structure_after_r2SCAN": {"cell_angstrom": [10.5, 10.5, 29.0], "elements": "Si O Si O Si O Si Si O O O Si O Si O O O Si O O O O Si O Si O O O O Si O O O O O O Si Si Si Si Si O O O O O Si O O O O O O O O O Si O O O Si Si O O O Si O Si O O Si Si O O Hf Hf O O Hf O Hf O O O O Hf Hf O Hf O Hf O O Hf O O O O O Hf O Hf O O O O Hf O O O O Hf O O Hf O O Hf Hf O O Hf O Hf Hf O Hf O O O Hf O O O Hf O O O O O O Hf Hf O Ag O O Tl O Ag Ag Ag O Tl Tl Tl", "tags": "010100001111110111111101100110010010111010000111100000100001010011010010121221122121122112221112211121211111221211112211122212121221221222121222111111111111", "positions_angstrom": [[3.743, 9.258, 7.372], [7.039, 5.312, 10.622], [0.996, 9.025, 6.531], [4.88, 2.562, 13.637], [5.669, 6.847, 7.539], [3.729, 0.395, 7.586], [1.188, 6.043, 6.212], [9.689, 3.949, 5.98], [8.081, 9.585, 12.692], [2.296, 8.146, 12.614], [10.312, 3.541, 12.449], [8.728, 1.04, 9.412], [1.39, 7.415, 10.197], [10.296, 4.981, 11.737], [6.398, 7.084, 8.964], [6.428, 6.464, 12.954], [5.893, 2.269, 11.133], [8.832, 9.0, 11.371], [0.062, 4.699, 10.139], [8.923, 0.201, 15.021], [7.042, 3.907, 12.877], [3.738, 3.815, 10.857], [3.985, 4.706, 6.333], [9.816, 1.018, 12.777], [6.184, 2.524, 12.718], [5.349, 4.508, 5.407], [6.988, 3.467, 7.241], [8.911, 10.116, 10.184], [1.154, 1.845, 11.084], [10.188, 5.199, 8.646], [9.614, 4.097, 7.607], [1.831, 7.849, 18.15], [8.946, 6.193, 8.93], [3.477, 3.138, 6.571], [0.941, 5.975, 12.282], [4.702, 2.614, 8.653], [7.323, 5.356, 12.246], [8.476, 0.457, 13.48], [4.484, 2.525, 10.304], [4.295, 1.884, 7.269], [10.195, 2.127, 11.673], [2.595, 9.152, 6.223], [4.532, 5.652, 7.583], [8.241, 4.316, 5.275], [0.747, 9.041, 8.142], [3.632, 1.15, 10.572], [1.094, 7.528, 11.808], [7.918, 7.824, 10.782], [10.228, 8.402, 11.904], [8.18, 1.117, 6.236], [0.695, 7.567, 5.864], [9.844, 1.242, 8.246], [0.072, 10.287, 6.043], [0.232, 5.026, 5.394], [1.663, 9.955, 10.43], [2.716, 5.594, 5.808], [6.854, 4.629, 6.089], [5.634, 1.477, 6.456], [7.288, 1.22, 8.647], [9.032, 2.174, 10.537], [9.772, 1.103, 6.595], [8.487, 0.363, 16.572], [5.046, 8.304, 7.036], [3.22, 8.6, 8.766], [8.927, 5.675, 12.226], [7.655, 6.571, 9.805], [6.85, 6.189, 6.599], [1.739, 8.766, 9.384], [0.929, 5.877, 7.823], [10.278, 2.436, 5.796], [2.274, 0.679, 11.295], [7.044, 1.832, 7.151], [3.991, 3.41, 19.767], [3.074, 1.724, 21.488], [5.671, -0.192, 18.17], [1.825, 5.216, 23.074], [5.928, 3.471, 23.498], [2.91, 7.436, 15.201], [3.095, 8.793, 19.361], [0.678, 3.467, 23.5], [1.826, 1.718, 23.074], [4.335, -0.072, 19.859], [8.323, 1.718, 21.488], [6.794, 8.449, 18.383], [9.712, 3.459, 19.795], [9.737, 6.966, 21.97], [7.075, 1.719, 23.074], [4.363, 8.78, 17.781], [3.082, 1.615, 19.121], [0.681, 6.967, 23.494], [4.488, 6.97, 21.97], [5.602, 8.72, 21.684], [7.195, 3.208, 19.166], [8.167, 5.055, 19.351], [3.786, 5.79, 17.454], [0.68, -0.031, 23.497], [8.322, 5.222, 21.487], [9.649, -0.034, 19.894], [9.151, 7.024, 19.755], [5.513, 6.971, 17.72], [3.121, 3.472, 23.446], [0.337, 3.911, 17.766], [0.351, 5.215, 21.684], [9.026, 4.861, 17.589], [9.217, -0.879, 17.405], [4.11, 6.978, 19.838], [8.445, 8.891, 19.386], [1.745, -0.413, 15.702], [0.353, 1.719, 21.684], [3.072, 8.718, 21.486], [0.246, 7.632, 16.243], [9.738, 3.467, 21.971], [1.614, 2.463, 18.198], [6.388, 5.709, 18.89], [0.803, -1.146, 17.188], [1.391, 5.273, 18.731], [8.372, -0.028, 23.446], [1.824, 8.717, 23.071], [2.831, 9.265, 14.199], [1.912, -0.172, 18.765], [6.876, 0.284, 16.602], [9.738, -0.031, 21.97], [5.93, -0.031, 23.499], [7.074, 5.22, 23.073], [8.499, 1.77, 19.393], [3.122, 6.969, 23.444], [3.249, 5.184, 19.324], [3.122, -0.03, 23.439], [6.515, 6.523, 16.099], [8.369, 3.47, 23.442], [4.488, 3.47, 21.971], [9.023, 1.704, 17.345], [8.373, 6.969, 23.446], [8.322, 8.72, 21.488], [1.884, 6.46, 16.543], [5.602, 1.719, 21.685], [3.073, 5.219, 21.487], [5.931, 6.972, 23.497], [7.158, 0.22, 19.428], [0.349, 8.718, 21.684], [4.728, 9.694, 14.142], [4.49, -0.031, 21.968], [7.076, 8.719, 23.075], [5.601, 5.221, 21.683], [6.099, 8.34, 15.033], [7.224, 1.43, 13.353], [1.112, 4.671, 16.125], [4.105, 6.025, 10.821], [2.423, 0.344, 12.855], [8.692, 6.912, 16.112], [4.789, 1.348, 15.44], [5.389, 8.411, 12.292], [4.416, 1.338, 17.669], [4.738, 5.439, 14.43], [2.403, 2.865, 13.871], [6.694, 3.512, 16.738]]}, "run_times": ["melt and quench of 2 cells with the learned potential PET-MAD, 64 runs (156 atoms): 1,989 to 6,281 s each on 4 vCPUs (AMD EPYC, Intel Xeon).", "r²SCAN relaxation, 124 runs (156 atoms): 122 to 889 s each on 16 vCPUs (AMD EPYC, Intel Xeon).", "HSE06 single point, 4 runs (156 atoms): 450 to 810 s each on 16 vCPUs (AMD EPYC, Intel Xeon)."]}